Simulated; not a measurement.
{"formula": "LaScAl2", "space_group": "P4/mmm", "property": "electric field gradients and quadrupole couplings", "method": {"name": "r²SCAN", "program": "dft", "known_error": "In our tests on 74 crystals, 83 quadrupole couplings of various elements lay typically 10% from the measured ones, and within 25% four times in five, though small ones can be far off."}, "notes": ["The gradients are for atoms at rest. Vzz is the tensor's principal value of largest size. A coupling is the size of eQVzz/h, for the isotope's tabulated quadrupole moment Q (Stone, IAEA, INDC(NDS)-0833, 2021)."], "caution": "Some of these results are doubtful; see the notes after them.", "structure": {"cell": {"a": 3.586, "c": 7.236}, "sites": [["La", "1a", 0, 0, 0], ["Sc", "1b", 0, 0, 0.5], ["Al", "2h", 0.5, 0.5, 0.2952]], "relaxed_in": "r²SCAN", "starting_structure": "a calculated one from the Alexandria database"}, "values": {"sites": {"La": {"Vzz_1e21_V_per_m2": -8.81, "asymmetry": 0.0, "isotope": "139La", "quadrupole_coupling_size_MHz": 43.9, "highest_NQR_line_MHz": 9.41}, "Sc": {"Vzz_1e21_V_per_m2": 1.36, "asymmetry": 0.0, "isotope": "45Sc", "quadrupole_coupling_size_MHz": 7.25, "highest_NQR_line_MHz": 1.55}, "Al": {"Vzz_1e21_V_per_m2": -0.49, "asymmetry": 0.0, "Vzz_axis": "along c (towards a neighbouring Al)", "isotope": "27Al", "quadrupole_coupling_size_MHz": 1.74, "highest_NQR_line_MHz": 0.522}}}, "ground_state": {"method": "r²SCAN", "program": "dft", "energy_above_hull_meV_per_atom": 51, "magnetic_order": "none"}, "notes_on_the_results": {"notes": ["By Löwdin's projections, Al's p orbital along the axis of Vzz holds 0.76 electrons, and the two across it 0.78 each on average. These counts move charge from anions to cations, so they compare only between sites with like neighbours, and to about 0.03 electron. In our tests an imbalance of under 0.2 electron followed the gradient poorly.", "At La and Sc, a coarser mesh of k-points may change the gradient by up to a quarter, or by 0.04 × 10²¹ V/m² where it is small."]}, "run_times": {"this_property": ["r²SCAN single point with electric field gradients (4 atoms, 10,648 k-points): 10 s on 16 vCPUs (AMD EPYC).", "r²SCAN single point with electric field gradients (4 atoms, 4,096 k-points): 16 s on 4 vCPUs (AMD EPYC).", "r²SCAN single point (4 atoms, 2,250 k-points): 16 s on 4 vCPUs (AMD EPYC).", "Together these used 4.8 vCPU-minutes."]}}